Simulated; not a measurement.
{"formula": "Hf3Zr3Al2", "space_group": "R32", "property": "Bader charges", "method": {"name": "r²SCAN, with Bader's analysis of the density", "program": "our DFT code", "known_error": "In our tests on over 100 crystals, our DFT code's and VASP's mean charges of an element differed by 0.01 e in the median, and by about 0.3 e at most, in perchlorates, where our DFT code's match a calculation with all the electrons."}, "notes": ["A Bader charge is not an oxidation state: in a salt it's usually smaller, and in an alloy it also counts how the atoms share the space.", "Our own script averages the atoms' charges, and gives any maximum of the density on a bond between two like atoms of a non-metal or metalloid to those atoms.", "Electrons between the atoms, as in an electride, count as an atom's unless the density has a maximum there.", "The values leave out spin–orbit coupling."], "caution": "The crystal's structure or ground state is in some doubt; see the notes after the results.", "values": {"mean_charges_e": {"Hf": 0.31, "Zr": 0.57, "Al": -1.32}, "mean_basin_volumes_Å3": {"Hf": 20.7, "Zr": 18.9, "Al": 24.2}}, "structure": {"cell": {"a": 7.791, "c": 9.537}, "sites": [["Hf", "9d", 0.7508, 0, 0], ["Zr", "9e", 0.2506, 0, 0.5], ["Al", "6c", 0, 0, 0.2487]], "relaxed_in": "r²SCAN", "starting_structure": "a calculated one from the Alexandria database"}, "ground_state": {"method": "r²SCAN", "program": "our DFT code", "energy_above_hull_meV_per_atom": 99, "magnetic_order": "ferromagnetic", "kind_of_order_is_decided_in_this_method": false}, "notes_on_the_results": {"notes": ["The remaining notes are on the crystal's structure and ground state.", "The magnetic order is undecided, since the lowest states are too close to rank with confidence. DFT often gives a metal weak moments that the real one lacks, so this one's may not be real."]}, "run_times": {"this_property": ["Our DFT code, r²SCAN single point with Bader charges (8 atoms, 9×9×9 k-mesh, spin-polarised): 68 s on 16 vCPUs (AMD EPYC)."]}}